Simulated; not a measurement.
{"formula": "Sc5Ni", "space_group": "C2/m", "property": "magnetic moments under pressure", "method": {"name": "r²SCAN, from cells of slightly less and more volume with the shape and atoms relaxed, at 0 K", "program": "dft", "known_error": "In our tests of r²SCAN on three strongly magnetic metals, the net moment's fall with pressure was within 12% of the measured one in two of them, but three times too small in YFe₂, and in 29 crystals whose d ln m/d ln V was 1 or more, another meta-GGA found no magnetic order in half, and typically differed by a factor of two in the rest."}, "notes": ["The remaining notes are on the crystal's structure and ground state.", "r²SCAN can give a metal moments that are too large, or that the real one lacks, and can choose the wrong order."], "structure": {"cell": {"a": 11.075, "b": 3.31, "c": 7.71, "beta": 112.11}, "sites": [["Sc", "2a", 0, 0, 0], ["Sc", "4i", 0.3305, 0, 0.2089], ["Sc", "4i", 0.3668, 0, 0.6269], ["Ni", "2c", 0, 0, 0.5]], "relaxed_in": "r²SCAN", "starting_structure": "a calculated one from the Alexandria database"}, "values": {"log_moment_slope_with_log_volume": 1.03, "hydrostatic_bulk_modulus_GPa": 63.1}, "ground_state": {"method": "r²SCAN", "program": "dft", "energy_above_hull_meV_per_atom": 65, "magnetic_order": "ferromagnetic"}, "notes_on_the_results": {"notes": ["With 2% less and more volume (steps of 0.02 in ln V), and the shape and atoms relaxed, in the same magnetic order, the pressure changes by +1.30 and −1.22 GPa, which is a bulk modulus of 63.1 GPa. Each 1% of volume changes a by 0.32%, b by 0.24% and c by 0.44%, and the angles too.", "The integral of the spin density's size, which is 0.38 μB per atom, changes by −2.14% when squeezed and by +1.98% when stretched, so d ln m/d ln V is 1.03. The net moment changes by −0.006 and +0.007 μB per formula unit."]}, "run_times": {"this_property": ["r²SCAN relaxation in a fixed cell, 7 runs (6 atoms, 800 k-points, spin-polarised): from 35 s (1 step) to 67 s (3 steps) on 16 vCPUs (AMD EPYC), summing to 5.6 min."]}}